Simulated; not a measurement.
{"series": "The ions of NbFₙCl3, in the gas", "what_changes": "the number of F ligands, n", "about": "These values are gathered from the members' own records, and the series may have further members that aren't given here. A pair of members is compared in the methods that have both. The methods disagree on it if two put it in opposite orders, each by more than any stated margin, and it's otherwise too close to tell if one is within that margin. Signs are counted likewise. A percentage is null where the mean size is within the margin. Agreement between methods doesn't show that they're right.", "quantities": [{"quantity": "the vertical ionisation energy, in eV", "methods_and_checks": ["Single points in PySCF, in a triple-zeta basis with diffuse functions (quadruple zeta for CCSD(T)), on ωB97X-D3(BJ) structures, with a shared spin–orbit shift and, unless the value is vertical, zero-point energy. A member may never have been made. The check that follows covers only the members that are marked as within it. On 24 measured vertical ionisation energies of transition metals' compounds (d⁰ and d¹⁰ halides and oxides, metallocenes and two carbonyls), ωB97M-V is off by a mean of 0.22 eV (2.3%), which passes the limit of 5% that was set beforehand, as do its trends."], "members": [{"member": "NbCl3", "ωB97M-V": 8.34, "PBE0-D3(BJ)": 8.25, "r²SCAN-D4": 8.05, "B2GP-PLYP-D3(BJ)": 8.11, "CCSD(T)": 8.18}, {"member": "NbFCl3", "ωB97M-V": 8.35, "PBE0-D3(BJ)": 8.21, "r²SCAN-D4": 7.91, "B2GP-PLYP-D3(BJ)": 8.01, "CCSD(T)": 8.11}, {"member": "NbF2Cl3", "ωB97M-V": 12.37, "PBE0-D3(BJ)": 11.99, "r²SCAN-D4": 11.6, "B2GP-PLYP-D3(BJ)": 12.29, "CCSD(T)": 12.35}], "agreement": {"margin": 0.05, "all methods": {"on_each_member's_sign": {"agree": 3, "disagree": 0}, "on_each_pair's_order": {"agree": 2, "disagree": 0, "too_close_to_tell": 1}}, "PBE0-D3(BJ) against ωB97M-V": {"on_each_member's_sign": {"agree": 3, "disagree": 0}, "on_each_pair's_order": {"agree": 2, "disagree": 0, "too_close_to_tell": 1}, "mean_difference": -0.203, "mean_absolute_difference_as_percent_of_the_mean_size": 2.1, "mean_absolute_difference_in_changes_between_members_as_percent_of_their_mean_size": 7.2}, "r²SCAN-D4 against ωB97M-V": {"on_each_member's_sign": {"agree": 3, "disagree": 0}, "on_each_pair's_order": {"agree": 2, "disagree": 0, "too_close_to_tell": 1}, "mean_difference": -0.5, "mean_absolute_difference_as_percent_of_the_mean_size": 5.2, "mean_absolute_difference_in_changes_between_members_as_percent_of_their_mean_size": 11.9}, "B2GP-PLYP-D3(BJ) against ωB97M-V": {"on_each_member's_sign": {"agree": 3, "disagree": 0}, "on_each_pair's_order": {"agree": 2, "disagree": 0, "too_close_to_tell": 1}, "mean_difference": -0.217, "mean_absolute_difference_as_percent_of_the_mean_size": 2.2, "mean_absolute_difference_in_changes_between_members_as_percent_of_their_mean_size": 6.5}, "CCSD(T) against ωB97M-V": {"on_each_member's_sign": {"agree": 3, "disagree": 0}, "on_each_pair's_order": {"agree": 2, "disagree": 0, "too_close_to_tell": 1}, "mean_difference": -0.14, "mean_absolute_difference_as_percent_of_the_mean_size": 1.4, "mean_absolute_difference_in_changes_between_members_as_percent_of_their_mean_size": 5.5}}}, {"quantity": "the adiabatic ionisation energy, in eV", "methods_and_checks": ["Single points in PySCF, in a triple-zeta basis with diffuse functions (quadruple zeta for CCSD(T)), on ωB97X-D3(BJ) structures, with a shared spin–orbit shift and, unless the value is vertical, zero-point energy. A member may never have been made. Each ion has the lowest form that any start reached. Other isomers weren't searched for, and may lie lower. The check that follows covers only the members that are marked as within it. On 23 measured adiabatic ionisation energies of transition metals' compounds (small oxides, carbonyls, Cp compounds and three monofluorides), ωB97M-V is off by a mean of 0.22 eV (2.9%), which passes the limit of 5% that was set beforehand, as do its trends."], "members": [{"member": "NbCl3", "ωB97M-V": 8.1, "PBE0-D3(BJ)": 8.01, "r²SCAN-D4": 7.86, "B2GP-PLYP-D3(BJ)": 7.9, "CCSD(T)": 7.98}, {"member": "NbFCl3", "ωB97M-V": 8.02, "PBE0-D3(BJ)": 7.88, "r²SCAN-D4": 7.68, "B2GP-PLYP-D3(BJ)": 7.76, "CCSD(T)": 7.85}, {"member": "NbF2Cl3", "ωB97M-V": 10.67, "PBE0-D3(BJ)": 10.5, "r²SCAN-D4": 10.49, "B2GP-PLYP-D3(BJ)": 10.66, "CCSD(T)": 10.74}], "agreement": {"margin": 0.05, "all methods": {"on_each_member's_sign": {"agree": 3, "disagree": 0}, "on_each_pair's_order": {"agree": 3, "disagree": 0}}, "PBE0-D3(BJ) against ωB97M-V": {"on_each_member's_sign": {"agree": 3, "disagree": 0}, "on_each_pair's_order": {"agree": 3, "disagree": 0}, "mean_difference": -0.133, "mean_absolute_difference_as_percent_of_the_mean_size": 1.5, "mean_absolute_difference_in_changes_between_members_as_percent_of_their_mean_size": 3.0}, "r²SCAN-D4 against ωB97M-V": {"on_each_member's_sign": {"agree": 3, "disagree": 0}, "on_each_pair's_order": {"agree": 3, "disagree": 0}, "mean_difference": -0.253, "mean_absolute_difference_as_percent_of_the_mean_size": 2.8, "mean_absolute_difference_in_changes_between_members_as_percent_of_their_mean_size": 6.0}, "B2GP-PLYP-D3(BJ) against ωB97M-V": {"on_each_member's_sign": {"agree": 3, "disagree": 0}, "on_each_pair's_order": {"agree": 3, "disagree": 0}, "mean_difference": -0.157, "mean_absolute_difference_as_percent_of_the_mean_size": 1.8, "mean_absolute_difference_in_changes_between_members_as_percent_of_their_mean_size": 9.4}, "CCSD(T) against ωB97M-V": {"on_each_member's_sign": {"agree": 3, "disagree": 0}, "on_each_pair's_order": {"agree": 3, "disagree": 0}, "mean_difference": -0.0733, "mean_absolute_difference_as_percent_of_the_mean_size": 1.3, "mean_absolute_difference_in_changes_between_members_as_percent_of_their_mean_size": 9.1}}}, {"quantity": "the adiabatic electron affinity, in eV", "methods_and_checks": ["Single points in PySCF, in a triple-zeta basis with diffuse functions (quadruple zeta for CCSD(T)), on ωB97X-D3(BJ) structures, with a shared spin–orbit shift and, unless the value is vertical, zero-point energy. A member may never have been made. Each ion has the lowest form that any start reached. Other isomers weren't searched for, and may lie lower. The check that follows covers only the members that are marked as within it. On 36 measured adiabatic electron affinities of transition metals' compounds (mostly oxides and carbonyls, with only two halides), ωB97M-V is off by a mean of 0.20 eV (9.8%), which passes the limit of 12% that was set beforehand, as do its trends."], "members": [{"member": "NbCl3", "ωB97M-V": 2.17, "PBE0-D3(BJ)": 2.11, "r²SCAN-D4": 2.02, "B2GP-PLYP-D3(BJ)": 2.05, "CCSD(T)": 2.12}, {"member": "NbFCl3", "ωB97M-V": 2.42, "PBE0-D3(BJ)": 2.28, "r²SCAN-D4": 2.14, "B2GP-PLYP-D3(BJ)": 2.26, "CCSD(T)": 2.32}, {"member": "NbF2Cl3", "ωB97M-V": 3.23, "PBE0-D3(BJ)": 3.01, "r²SCAN-D4": 2.77, "B2GP-PLYP-D3(BJ)": 2.96, "CCSD(T)": 3.08}], "agreement": {"margin": 0.05, "all methods": {"on_each_member's_sign": {"agree": 3, "disagree": 0}, "on_each_pair's_order": {"agree": 3, "disagree": 0}}, "PBE0-D3(BJ) against ωB97M-V": {"on_each_member's_sign": {"agree": 3, "disagree": 0}, "on_each_pair's_order": {"agree": 3, "disagree": 0}, "mean_difference": -0.14, "mean_absolute_difference_as_percent_of_the_mean_size": 5.4, "mean_absolute_difference_in_changes_between_members_as_percent_of_their_mean_size": 15.1}, "r²SCAN-D4 against ωB97M-V": {"on_each_member's_sign": {"agree": 3, "disagree": 0}, "on_each_pair's_order": {"agree": 3, "disagree": 0}, "mean_difference": -0.297, "mean_absolute_difference_as_percent_of_the_mean_size": 11.4, "mean_absolute_difference_in_changes_between_members_as_percent_of_their_mean_size": 29.2}, "B2GP-PLYP-D3(BJ) against ωB97M-V": {"on_each_member's_sign": {"agree": 3, "disagree": 0}, "on_each_pair's_order": {"agree": 3, "disagree": 0}, "mean_difference": -0.183, "mean_absolute_difference_as_percent_of_the_mean_size": 7.0, "mean_absolute_difference_in_changes_between_members_as_percent_of_their_mean_size": 14.2}, "CCSD(T) against ωB97M-V": {"on_each_member's_sign": {"agree": 3, "disagree": 0}, "on_each_pair's_order": {"agree": 3, "disagree": 0}, "mean_difference": -0.1, "mean_absolute_difference_as_percent_of_the_mean_size": 3.8, "mean_absolute_difference_in_changes_between_members_as_percent_of_their_mean_size": 9.4}}}, {"quantity": "the peak of the total cross section for ionisation by electrons, in Å²", "methods_and_checks": ["The binary-encounter-Bethe (BEB) model, on PySCF's Hartree–Fock orbitals with its threshold moved to DFT's ionisation energy, or on G₀W₀'s levels from ωB97X-D3(BJ). Both have core potentials beyond Ne. On 1 measured peak cross section of a transition metal's compound, BEB on Hartree–Fock's levels is off by 0.30 Å² (2.0%), but that is too few to judge."], "members": [{"member": "NbCl3", "BEB on Hartree–Fock's levels": 13.2, "BEB on G₀W₀'s levels": 15.2}, {"member": "NbFCl3", "BEB on Hartree–Fock's levels": 13.3, "BEB on G₀W₀'s levels": 15.5}, {"member": "NbF2Cl3", "BEB on Hartree–Fock's levels": 13.5, "BEB on G₀W₀'s levels": 15.8}], "agreement": {"BEB on G₀W₀'s levels against BEB on Hartree–Fock's levels": {"on_each_member's_sign": {"agree": 3, "disagree": 0}, "on_each_pair's_order": {"agree": 3, "disagree": 0}, "mean_difference": 2.17, "mean_absolute_difference_as_percent_of_the_mean_size": 16.2, "mean_absolute_difference_in_changes_between_members_as_percent_of_their_mean_size": 100.0}}}, {"quantity": "the mean static electronic polarisability, in Å³", "methods_and_checks": ["ωB97M-V without its VV10 term, in PySCF, with all electrons in x2c-TZVPPall and diffuse functions. The polarisability is the electronic part alone, from the dipole in small static fields. The check that follows covers only the members that are marked as within it. On 16 measured polarisabilities (of hydrides, halides, three metallocenes and OsO4), ωB97M-V is off by a mean of 0.31 Å³ (3.6%), which passes the limit of 6% that was set beforehand, as do its trends."], "members": [{"member": "NbCl3", "ωB97M-V": 13.2}, {"member": "NbFCl3", "ωB97M-V": 12.5}, {"member": "NbF2Cl3", "ωB97M-V": 13.0}]}]}